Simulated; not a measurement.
{"formula": "Zn2VN3", "space_group": "Cmc2_1", "property": "self-trapping of a carrier as a small polaron", "of": {"carrier": "electron"}, "method": {"name": "r²SCAN supercell at one k-point, searched from several distortions in PBEsol, with the carrier's self-interaction avoided by taking its energy from an orbital of the distorted, neutral cell and its forces from a run with a twentieth of it", "program": "VASP 6.6.1, with our DFT code for the permittivities", "known_error": "In 34 cases in oxides and halides, of which only three were free holes, it agreed with measurement on whether a carrier traps itself."}, "notes": ["A starting distortion around a single atom was calculated for V, and for no other element.", "The remaining notes are on the crystal's structure and ground state.", "The gap in r²SCAN is typically 20 to 30% too narrow, by our tests."], "structure": {"cell": {"a": 9.475, "b": 5.555, "c": 5.225}, "sites": [["Zn", "8b", 0.1665, 0.1642, 0], ["V", "4a", 0, 0.337, 0.4885], ["N", "4a", 0, 0.3548, 0.8453], ["N", "8b", 0.1524, 0.1803, 0.3869]], "relaxed_in": "r²SCAN", "starting_structure": "a calculated one from the Materials Project"}, "values": {"trapping_energy_eV": 0.0}, "ground_state": {"method": "r²SCAN", "program": "our DFT code", "energy_above_hull_meV_per_atom": 0, "magnetic_order": "none"}, "notes_on_the_results": {"notes": ["The supercell has 72 atoms, and its images lie 9.5 Å apart. In that cell, at one mean-value k-point, away from Γ, VASP relaxed two starting distortions with PBEsol, in which none bound the electron, and then the likeliest of them with r²SCAN. In r²SCAN, at that k-point, the undistorted cell's lowest empty orbital is 86% on V, 7% on Zn and 7% on N, counting only what lies within spheres about the atoms, which would miss much of it if it is s-like.", "No self-trapped electron was found. From the likeliest starting structure it spread too far to count as localised in both functionals, even when the forces that it exerts on the atoms were artificially increased. So the trapping energy is given as 0. A large polaron, wider than the cell, isn't ruled out."]}, "run_times": {"this_property": ["Our DFT code, r²SCAN single point (12 atoms, 72 k-points): 14 s on 4 vCPUs (Intel Xeon).", "Our DFT code, r²SCAN DFPT Γ-point phonons, permittivity and Born charges with their ground state (12 atoms, 5×5×5 k-mesh, further k-points of its own for the field's response): 2.1 min on 4 vCPUs (Intel Xeon 6975P-C).", "pydefect, finite-size charge corrections, 3 runs: 3 s each on 4 vCPUs (AMD EPYC), summing to 9 s."]}}